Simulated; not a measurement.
{"formula": "Zn8GaAl2", "space_group": "C2/m", "property": "Bader charges", "method": {"name": "r²SCAN, with Bader's analysis of the density", "program": "our DFT code", "known_error": "In our tests on over 100 crystals, our DFT code's and VASP's mean charges of an element differed by 0.01 e in the median, and by about 0.3 e at most, in perchlorates, where our DFT code's match a calculation with all the electrons."}, "notes": ["Sites are numbered by element in the order of the structure's list, and are given only where an element's atoms differ by 0.05 e or more.", "A Bader charge is not an oxidation state: in a salt it's usually smaller, and in an alloy it also counts how the atoms share the space.", "Our own script averages the atoms' charges, and gives any maximum of the density on a bond between two like atoms of a non-metal or metalloid to those atoms.", "Electrons between the atoms, as in an electride, count as an atom's unless the density has a maximum there."], "structure": {"cell": {"a": 14.247, "b": 3.902, "c": 6.176, "beta": 106.28}, "sites": [["Zn", "4i", 0.0905, 0, 0.4573], ["Zn", "4i", 0.1822, 0, 0.9089], ["Zn", "4i", 0.3632, 0, 0.8197], ["Zn", "4i", 0.4545, 0, 0.2763], ["Ga", "2a", 0, 0, 0], ["Al", "4i", 0.2733, 0, 0.3617]], "relaxed_in": "r²SCAN", "starting_structure": "a calculated one from the Alexandria database"}, "values": {"mean_charges_e": {"Zn": -0.13, "Ga": -0.13, "Al": 0.6}, "charges_of_unlike_sites_e": {"Zn1": -0.15, "Zn2": -0.18, "Zn3": -0.16, "Zn4": -0.04}, "mean_basin_volumes_Å3": {"Zn": 15.2, "Ga": 16.7, "Al": 13.3}}, "ground_state": {"method": "r²SCAN", "program": "our DFT code", "energy_above_hull_meV_per_atom": 46, "magnetic_order": "none"}, "run_times": {"this_property": ["Our DFT code, r²SCAN single point with Bader charges (11 atoms, 600 k-points): 18 s on 16 vCPUs (AMD EPYC)."]}}